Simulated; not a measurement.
{"formula": "La7Rh2Te2", "space_group": "Cm", "property": "electric field gradients and quadrupole couplings", "method": {"name": "r²SCAN", "program": "dft", "known_error": "In our tests on 74 crystals, none a known magnet or with a U, 83 quadrupole couplings lay typically 10% from the measured ones, but small ones can be far off, and in four salts with nearly degenerate d orbitals Fe's Mössbauer splittings were mostly 1.6 to 3 times too large."}, "notes": ["The gradients are for atoms at rest. Vzz is the tensor's principal value of largest size. A coupling is the size of eQVzz/h, for the isotope's tabulated quadrupole moment Q (Stone, IAEA, INDC(NDS)-0833, 2021). A site's number counts its element's sites in the structure's order.", "Spin–orbit coupling is left out, which can move the gradients at and beside Te. In our tests it moved some heavy elements' by next to nothing, and Bi's in Bi₂Se₃ by over half.", "The gradients are those of the magnetic state, whose order, uneven filling of the orbitals or slight distortion can give a site a gradient or an asymmetry that the structure's symmetry forbids. Where it makes a site's atoms differ, the largest is given. An NQR line leaves out the hyperfine field of that order, which would split it."], "caution": "Some of these results are doubtful; see the notes after them.", "values": {"sites": {"La1": {"Vzz_1e21_V_per_m2": 9.18, "asymmetry": 0.0, "Vzz_axis": "at 87° to its shortest bond (to Te)", "isotope": "139La", "quadrupole_coupling_size_MHz": 45.7, "highest_NQR_line_MHz": 9.8}, "La2": {"Vzz_1e21_V_per_m2": -3.15, "asymmetry": 0.36, "Vzz_axis": "at 69° to its shortest bond (to Rh)", "isotope": "139La", "quadrupole_coupling_size_MHz": 15.7, "highest_NQR_line_MHz": 3.32}, "La3": {"Vzz_1e21_V_per_m2": 5.03, "asymmetry": 0.61, "Vzz_axis": "at 89° to its shortest bond (to Rh)", "isotope": "139La", "quadrupole_coupling_size_MHz": 25.0, "highest_NQR_line_MHz": 5.16}, "La4": {"Vzz_1e21_V_per_m2": 8.57, "asymmetry": 0.27, "Vzz_axis": "at 87° to its shortest bond (to Te)", "isotope": "139La", "quadrupole_coupling_size_MHz": 42.7, "highest_NQR_line_MHz": 9.09}, "La5": {"Vzz_1e21_V_per_m2": 6.69, "asymmetry": 0.52, "Vzz_axis": "at 90° to its shortest bond (to Rh)", "isotope": "139La", "quadrupole_coupling_size_MHz": 33.3, "highest_NQR_line_MHz": 6.94}, "La6": {"Vzz_1e21_V_per_m2": 4.91, "asymmetry": 0.97, "Vzz_axis": "at 80° to its shortest bond (to Rh)", "isotope": "139La", "quadrupole_coupling_size_MHz": 24.4, "highest_NQR_line_MHz": 4.71}, "La7": {"Vzz_1e21_V_per_m2": 4.76, "asymmetry": 0.58, "Vzz_axis": "at 68° to its shortest bond (to Rh)", "isotope": "139La", "quadrupole_coupling_size_MHz": 23.7, "highest_NQR_line_MHz": 4.9}, "Rh1": {"Vzz_1e21_V_per_m2": 8.08, "asymmetry": 0.57}, "Rh2": {"Vzz_1e21_V_per_m2": -15.6, "asymmetry": 0.52}, "Te1": {"Vzz_1e21_V_per_m2": -8.31, "asymmetry": 0.12}, "Te2": {"Vzz_1e21_V_per_m2": 4.51, "asymmetry": 0.65}}}, "structure": {"cell": {"a": 19.327, "b": 4.114, "c": 10.108, "beta": 119.71}, "sites": [["La", "2a", 0, 0, 0], ["La", "2a", 0.0286, 0, 0.6719], ["La", "2a", 0.2145, 0, 0.0656], ["La", "2a", 0.346, 0, 0.6049], ["La", "2a", 0.4755, 0, 0.3202], ["La", "2a", 0.6608, 0, 0.3224], ["La", "2a", 0.7007, 0, 0.7083], ["Rh", "2a", 0.1051, 0, 0.4708], ["Rh", "2a", 0.6045, 0, 0.8901], ["Te", "2a", 0.352, 0, 0.9428], ["Te", "2a", 0.844, 0, 0.3463]], "relaxed_in": "r²SCAN", "starting_structure": "a guess, made by putting other elements into another crystal's structure, and relaxing or resizing it with learned potentials"}, "ground_state": {"method": "r²SCAN", "program": "dft", "energy_above_hull_meV_per_atom": 53, "magnetic_order": "ferrimagnetic", "kind_of_order_is_decided_in_this_method": false}, "notes_on_the_results": {"notes": ["At Rh1, Rh2, Te1 and Te2, a coarser mesh of k-points may change the gradient by up to a quarter, or by 0.04 × 10²¹ V/m² where it is small.", "Where the asymmetry is near 1, Vzz's sign and axis say little.", "The remaining notes are on the crystal's structure and ground state.", "The crystal's relaxation began in space group Imm2 with 11 atoms in the primitive cell, and didn't keep that symmetry.", "DFT often gives a metal weak moments that the real one lacks, so this one's may not be real.", "Against the structure on which the magnetic orders were first compared, the lowest one's relaxation strains the crystal by up to 2.1% and shifts atoms by up to 0.56 Å."]}, "run_times": {"this_property": ["r²SCAN single point with electric field gradients, 2 runs (22 atoms, spin-polarised): 17 min (225 k-points) and 53 min (400 k-points) on 16 vCPUs (AMD EPYC)."]}}